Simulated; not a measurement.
{"formula": "CuGaF6", "space_group": "R-3", "property": "dielectric response", "method": {"name": "r²SCAN finite displacements for the vibrations and the Born charges, by forces and Berry phases, and HSE06 perturbation theory for the electronic permittivity, at 0 K, in its magnetic order", "program": "dft", "known_error": "In our tests of this method on magnetic insulators in which HSE06 gave a value, most of them with a U, the electronic permittivity was typically 5% from the measured one (12 crystals, whose mean errors reached 10%), and the static one typically 7% (15, many measured at room temperature, whose mean errors reached 21%)."}, "notes": ["Perturbation theory here doesn't take r²SCAN with spin, so the electronic permittivity is HSE06's, on the same structure.", "The indices and the reflectance, at normal incidence, hold well below the gap and above the vibrations, and the polarisability is by Clausius and Mossotti's relation. A single permittivity is a mean over directions, and the single index and the reflectance follow from the mean electronic permittivity. The principal indices are listed lowest first, and the birefringence is their spread.", "Tensors have x along a and y in the plane of a and b, and a Born tensor is that of the atom at its site's listed position, with a row for each direction of the field.", "The listed frequencies are harmonic, at Γ and transverse, with each degenerate set given once. Stability away from Γ wasn't calculated.", "The remaining notes are on the crystal's structure and ground state.", "r²SCAN can choose the wrong magnetic order, or give one to a crystal that really has none."], "caution": "The crystal's structure or ground state is in some doubt; see the notes after the results.", "structure": {"cell": {"a": 4.853, "c": 13.079}, "sites": [["Cu", "3a", 0, 0, 0], ["Ga", "3b", 0, 0, 0.5], ["F", "18f", 0.0009, 0.3669, 0.7501]], "relaxed_in": "r²SCAN", "starting_structure": "a calculated one, made by putting other elements into a structure from the Materials Project or the Crystallography Open Database and relaxing it with the learned potential PET-OMat"}, "values": {"static_permittivity": 6.62, "electronic_permittivity": 2.93, "ionic_permittivity": 3.69, "refractive_index": 1.71, "principal_refractive_indices": [1.698, 1.698, 1.739], "birefringence": 0.04, "reflectance_below_the_gap": 0.069, "electronic_polarisability_Å3_per_formula_unit": 8.31, "static_permittivity_tensor": [[6.19, 0, 0], [0, 6.19, 0], [0, 0, 7.48]], "electronic_permittivity_tensor": [[2.88, 0, 0], [0, 2.88, 0], [0, 0, 3.02]], "born_charges_e": [{"site": "Cu", "mean": 2.68, "tensor": [[2.63, 0.29, 0], [-0.29, 2.63, 0], [0, 0, 2.78]]}, {"site": "Ga", "mean": 3.82, "tensor": [[3.65, -0.94, 0], [0.94, 3.65, 0], [0, 0, 4.16]]}, {"site": "F", "mean": -1.08, "tensor": [[-1.24, -0.25, 0.59], [-0.47, -0.86, 0.4], [0.64, 0.32, -1.16]]}], "infrared_active_frequencies_cm-1": [187, 217, 236, 251, 379, 382, 529, 544], "permittivity_that_each_adds": [0.42, 0.9, 0.77, 0.13, 0.41, 0.02, 0.44, 0.6], "other_optical_frequencies_cm-1": [162, 255, 296, 329, 451, 621], "highest_polar_longitudinal_frequency_cm-1": 650}, "ground_state": {"method": "r²SCAN", "program": "dft", "energy_above_hull_meV_per_atom": 21, "magnetic_order": "antiferromagnetic"}, "notes_on_the_results": {"notes": ["Of the 3.69 that the ions add to the mean permittivity, 0.90 comes from the vibration at 217 cm⁻¹ (kinetic energy 61% F and 39% Ga), 0.77 from that at 236 cm⁻¹ (38% Ga, 35% F and 27% Cu) and 0.60 from that at 544 cm⁻¹ (87% F). The lowest vibration that adds 0.1 or more is at 187 cm⁻¹ (92% F), and adds 0.42. The polar vibrations' mean frequency, weighted by what each adds and taken over inverse squares, is 262 cm⁻¹.", "The lowest optical vibration's kinetic energy is 100% F, and the highest one's 100% F.", "The structure's symmetry forbids piezoelectricity.", "For comparison, the crystal was relaxed again and calculated wholly in PBEsol, with a U of 7 eV on Cu. Its volume there is 1.5% larger. Its gap on the k-mesh is then 1.58 eV. That gives a mean electronic permittivity of 4.04 and a static one of 8.09, with the lowest vibration at 149 cm⁻¹. That relaxation, and any run in PBEsol with phonons or Berry phases, count in this record's times, but not in its values.", "The remaining notes are on the crystal's structure and ground state.", "Without a U, the gap in r²SCAN of a compound with moments on an open d shell can be several times too narrow."]}, "run_times": {"this_property": ["r²SCAN finite-difference Γ-point phonons with their ground state (16 atoms, 98 k-points, spin-polarised): 77 s on 16 vCPUs (AMD EPYC).", "r²SCAN single point with Berry-phase polarisation, 9 runs (16 atoms, 6×6×6 k-mesh, spin-polarised): 11 to 37 s each on 16 vCPUs (AMD EPYC), summing to 4.3 min.", "HSE06 single point (16 atoms, 32 k-points, spin-polarised): 18 s on 16 vCPUs (AMD EPYC).", "HSE06 DFPT permittivity and Born charges with their ground state (16 atoms, 32 k-points, further k-points of its own for the field's response, spin-polarised): 91 s on 32 vCPUs (Intel Xeon).", "PBEsol+U single point (16 atoms, 50 k-points, spin-polarised): 8 s on 4 vCPUs (AMD EPYC).", "PBEsol+U single point (16 atoms, 256 k-points, spin-polarised): 10 s on 16 vCPUs (AMD EPYC).", "PBEsol+U relaxation (16 atoms, 50 k-points, spin-polarised, 7 steps): 11 s on 4 vCPUs (AMD EPYC).", "PBEsol+U single point with band energies, 3 runs (16 atoms, 256 k-points, spin-polarised): from 11 s (bands at 38 k-points) to 13 s (bands at 57 k-points) on 16 vCPUs (AMD EPYC), summing to 37 s.", "PBEsol+U DFPT Γ-point phonons, permittivity and Born charges with their ground state (16 atoms, 98 k-points, further k-points of its own for the field's response, spin-polarised): 59 s on 16 vCPUs (AMD EPYC).", "Together these used 2.9 vCPU-hours."]}}